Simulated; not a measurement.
{"formula": "C8H5Mn2NO8", "space_group": "P-1", "property": "electric field gradients and quadrupole couplings", "method": {"name": "r²SCAN+rVV10", "program": "dft", "known_error": "In our tests on 74 crystals, none a known magnet or with a U, 83 quadrupole couplings lay typically 10% from the measured ones, but small ones can be far off, and in four salts with nearly degenerate d orbitals Fe's Mössbauer splittings were mostly 1.6 to 3 times too large."}, "notes": ["The gradients are for atoms at rest. Vzz is the tensor's principal value of largest size. A coupling is the size of eQVzz/h, for the isotope's tabulated quadrupole moment Q (Stone, IAEA, INDC(NDS)-0833, 2021). A site's number counts its element's sites in the structure's order.", "The gradients are those of the magnetic state, whose order, uneven filling of the orbitals or slight distortion can give a site a gradient or an asymmetry that the structure's symmetry forbids. Where it makes a site's atoms differ, the largest is given. An NQR line leaves out the hyperfine field of that order, which would split it.", "Our tests had no ²H, and no ¹⁴N in a molecule. Where water or a CH₃, NH₃ or NH₄ group turns, a measured coupling is an average, and can be far smaller.", "The remaining notes are on the crystal's structure and ground state.", "Without a U, the gap in r²SCAN+rVV10 of a compound with moments on an open d shell can be several times too narrow.", "r²SCAN+rVV10 can choose the wrong magnetic order, or give one to a crystal that really has none."], "caution": "Some of these results are doubtful; see the notes after them.", "structure": {"cell": {"a": 6.657, "b": 9.028, "c": 9.047, "alpha": 74.58, "beta": 72.44, "gamma": 70.27}, "sites": [["N", "2i", 0.1912, 0.1295, 0.4409], ["H", "2i", 0.2171, 0.5937, 0.0625], ["H", "2i", 0.3088, 0.9147, 0.7845], ["H", "2i", 0.3189, 0.758, 0.3709], ["H", "2i", 0.3557, 0.7834, 0.1133], ["H", "2i", 0.4141, 0.5933, 0.1813], ["Mn", "2i", 0.088, 0.3904, 0.3259], ["Mn", "2i", 0.2039, 0.362, 0.9322], ["C", "2i", 0.1663, 0.2347, 0.6642], ["C", "2i", 0.1997, 0.064, 0.1985], ["C", "2i", 0.2181, 0.0934, 0.5878], ["C", "2i", 0.2319, 0.011, 0.3641], ["C", "2i", 0.2891, 0.9369, 0.6651], ["C", "2i", 0.294, 0.8512, 0.4343], ["C", "2i", 0.3245, 0.8136, 0.5868], ["C", "2i", 0.393, 0.6416, 0.6643], ["O", "2i", 0.0537, 0.3665, 0.5994], ["O", "2i", 0.1239, 0.5236, 0.0894], ["O", "2i", 0.1445, 0.2156, 0.1549], ["O", "2i", 0.2223, 0.9651, 0.1188], ["O", "2i", 0.242, 0.2099, 0.7818], ["O", "2i", 0.2605, 0.5597, 0.6924], ["O", "2i", 0.422, 0.4119, 0.3031], ["O", "2i", 0.4483, 0.6761, 0.0896]], "relaxed_in": "r²SCAN+rVV10", "starting_structure": "a measured one from the Crystallography Open Database"}, "values": {"sites": {"N": {"Vzz_1e21_V_per_m2": -7.83, "asymmetry": 0.25, "isotope": "14N", "quadrupole_coupling_size_MHz": 3.87, "highest_NQR_line_MHz": 3.15}, "H1": {"Vzz_1e21_V_per_m2": 4.11, "asymmetry": 0.03, "isotope": "2H", "quadrupole_coupling_size_MHz": 0.284, "highest_NQR_line_MHz": 0.215}, "H2": {"Vzz_1e21_V_per_m2": 2.77, "asymmetry": 0.04, "isotope": "2H", "quadrupole_coupling_size_MHz": 0.192, "highest_NQR_line_MHz": 0.146}, "H3": {"Vzz_1e21_V_per_m2": 2.87, "asymmetry": 0.06, "isotope": "2H", "quadrupole_coupling_size_MHz": 0.198, "highest_NQR_line_MHz": 0.151}, "H4": {"Vzz_1e21_V_per_m2": 2.79, "asymmetry": 0.11, "isotope": "2H", "quadrupole_coupling_size_MHz": 0.193, "highest_NQR_line_MHz": 0.15}, "H5": {"Vzz_1e21_V_per_m2": 3.19, "asymmetry": 0.08, "isotope": "2H", "quadrupole_coupling_size_MHz": 0.221, "highest_NQR_line_MHz": 0.17}, "Mn1": {"Vzz_1e21_V_per_m2": -4.45, "asymmetry": 0.62, "Vzz_axis": "at 25° to its shortest bond (to O)", "isotope": "55Mn", "quadrupole_coupling_size_MHz": 35.5, "highest_NQR_line_MHz": 10.0}, "Mn2": {"Vzz_1e21_V_per_m2": 5.23, "asymmetry": 0.45, "Vzz_axis": "at 79° to its shortest bond (to O)", "isotope": "55Mn", "quadrupole_coupling_size_MHz": 41.7, "highest_NQR_line_MHz": 12.1}, "C1": {"Vzz_1e21_V_per_m2": 3.48, "asymmetry": 0.34}, "C2": {"Vzz_1e21_V_per_m2": 3.43, "asymmetry": 0.32}, "C3": {"Vzz_1e21_V_per_m2": 2.51, "asymmetry": 0.7}, "C4": {"Vzz_1e21_V_per_m2": 2.52, "asymmetry": 0.76}, "C5": {"Vzz_1e21_V_per_m2": 3.31, "asymmetry": 0.18}, "C6": {"Vzz_1e21_V_per_m2": 3.22, "asymmetry": 0.1}, "C7": {"Vzz_1e21_V_per_m2": 3.22, "asymmetry": 0.22}, "C8": {"Vzz_1e21_V_per_m2": 3.63, "asymmetry": 0.31}, "O1": {"Vzz_1e21_V_per_m2": -11.1, "asymmetry": 0.81, "isotope": "17O", "quadrupole_coupling_size_MHz": 6.86, "highest_NQR_line_MHz": 1.87}, "O2": {"Vzz_1e21_V_per_m2": 11.2, "asymmetry": 0.19, "isotope": "17O", "quadrupole_coupling_size_MHz": 6.92, "highest_NQR_line_MHz": 2.06}, "O3": {"Vzz_1e21_V_per_m2": -10.9, "asymmetry": 0.88, "isotope": "17O", "quadrupole_coupling_size_MHz": 6.75, "highest_NQR_line_MHz": 1.82}, "O4": {"Vzz_1e21_V_per_m2": -13.8, "asymmetry": 0.33, "isotope": "17O", "quadrupole_coupling_size_MHz": 8.55, "highest_NQR_line_MHz": 2.51}, "O5": {"Vzz_1e21_V_per_m2": -13.0, "asymmetry": 0.52, "isotope": "17O", "quadrupole_coupling_size_MHz": 8.03, "highest_NQR_line_MHz": 2.3}, "O6": {"Vzz_1e21_V_per_m2": -11.7, "asymmetry": 0.73, "isotope": "17O", "quadrupole_coupling_size_MHz": 7.23, "highest_NQR_line_MHz": 2.0}, "O7": {"Vzz_1e21_V_per_m2": -11.9, "asymmetry": 0.71, "isotope": "17O", "quadrupole_coupling_size_MHz": 7.38, "highest_NQR_line_MHz": 2.05}, "O8": {"Vzz_1e21_V_per_m2": -10.4, "asymmetry": 1.0, "isotope": "17O", "quadrupole_coupling_size_MHz": 6.42, "highest_NQR_line_MHz": 1.7}}}, "ground_state": {"method": "r²SCAN+rVV10", "program": "dft", "energy_above_hull_meV_per_atom": 155, "magnetic_order": "antiferromagnetic"}, "notes_on_the_results": {"notes": ["By Löwdin's projections, Mn1's d orbitals hold 5.22 electrons, and dxy + dx²−y² − (dxz + dyz)/2 − dz² is −0.04, with z along the axis of Vzz; Mn2's d orbitals hold 5.23 electrons, and dxy + dx²−y² − (dxz + dyz)/2 − dz² is +0.04, with z along the axis of Vzz. These counts move charge from anions to cations, so they compare only between sites with like neighbours, and to about 0.03 electron. A positive imbalance makes Vzz more positive, but uneven p orbitals, which aren't counted, often outweigh it.", "Where the asymmetry is near 1, Vzz's sign and axis say little."]}, "run_times": {"this_property": ["r²SCAN+rVV10 single point with electric field gradients (96 atoms, 48 k-points, spin-polarised): 3.2 min on 16 vCPUs (AMD EPYC).", "r²SCAN+rVV10 single point (96 atoms, 48 k-points, spin-polarised): 4.4 min on 16 vCPUs (AMD EPYC).", "Together these used 2.0 vCPU-hours."]}}